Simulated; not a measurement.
{"formula": "CsCaHgCl5", "space_group": "C2/c", "property": "relaxed structure and formation energy", "method": {"name": "r²SCAN+rVV10", "program": "dft"}, "notes": ["A learned potential took the relaxation's first steps, and DFT finished it. No distortion of lower symmetry was looked for, except any that an order of spins or orbitals brings, so the crystal may be unstable against one.", "The values with spin–orbit coupling rest on a further run, with no atom moved. All the others leave it out.", "The hull is built from a list of measured and predicted phases of these elements, in the same method. Most of those were relaxed by a learned potential and then loosely by DFT, which in a few left the potential's cell as it was.", "A label such as Cl1 counts that element's sites, in the structure's order.", "The formation energy is relative to bcc Cs, fcc Ca, solid Hg and Cl₂ molecules.", "Our list of phases has no other structure of this formula, so none was compared.", "The gap of a halide in r²SCAN+rVV10 is typically 25 to 35% too narrow, by our tests."], "structure": {"cell": {"a": 8.932, "b": 12.325, "c": 9.9, "beta": 109.9}, "sites": [["Cs", "4e", 0, 0.3464, 0.25], ["Ca", "4a", 0, 0, 0], ["Hg", "4e", 0, 0.6828, 0.25], ["Cl", "4e", 0, 0.0715, 0.25], ["Cl", "8f", 0.1081, 0.2058, 0.5922], ["Cl", "8f", 0.1883, 0.4287, 0.9521]], "relaxed_in": "r²SCAN+rVV10", "before_relaxation": {"source": "a calculated one from the Alexandria database", "space_group": "C2/c", "cell": {"a": 9.387, "b": 12.713, "c": 10.185, "beta": 112.53}, "sites": [["Cs", "4e", 0, 0.3374, 0.25], ["Ca", "4a", 0, 0, 0], ["Hg", "4e", 0, 0.6872, 0.25], ["Cl", "4e", 0, 0.0652, 0.25], ["Cl", "8f", 0.1025, 0.2039, 0.5961], ["Cl", "8f", 0.1923, 0.4349, 0.9348]]}}, "values": {"formation_energy_eV_per_atom": -1.941, "energy_above_hull_meV_per_atom": 60, "cohesive_energy_eV_per_atom": 3.23, "band_gap_eV": 3.4, "gap_is_direct": true, "least_direct_gap_eV": 3.4, "density_g_per_cm3": 3.57, "volume_Å3_per_atom": 32.03, "magnetic_order": "none", "formation_energy_with_spin_orbit_eV_per_atom": -1.939, "band_gap_with_spin_orbit_eV": 3.38, "least_direct_gap_with_spin_orbit_eV": 3.38, "dimensions_of_bonding": 3, "is_polar": false, "nearest_neighbours_Å": {"Hg–Cl": 2.51, "Ca–Cl": 2.63, "Cs–Cl": 3.37}, "neighbours": {"Cs": "9 Cl at 3.37 to 3.99 Å", "Ca": "6 Cl (2 at 2.63, 2 at 2.76 and 2 at 2.80 Å) [CaCl₆ octahedron, angles 84 to 96°]", "Hg": "4 Cl (2 at 2.51 and 2 at 2.54 Å) [HgCl₄ tetrahedron, angles 96 to 120°]", "Cl1": "2 Ca at 2.63 Å (141° apart) and 1 Cs at 3.39 Å", "Cl2": "1 Hg at 2.51 Å, 1 Ca at 2.76 Å and 2 Cs at 3.37 and 3.63 Å", "Cl3": "1 Hg at 2.54 Å, 1 Ca at 2.80 Å and 2 Cs at 3.50 and 3.99 Å"}, "lowest_mixture_of_other_formulas": [{"formula": "CsCaCl3", "space_group": "Pm-3m", "share_of_atoms": 0.5, "formation_energy_eV_per_atom": -2.691, "structure_is_from": "the Materials Project"}, {"formula": "CsHg5Cl11", "space_group": "C2/m", "share_of_atoms": 0.425, "formation_energy_eV_per_atom": -1.046, "structure_is_from": "the Materials Project"}, {"formula": "CaCl2", "space_group": "Pbca", "share_of_atoms": 0.075, "formation_energy_eV_per_atom": -2.808, "structure_is_by_analogy": true}], "energy_above_that_mixture_meV_per_atom": 60}, "notes_on_the_results": {"notes": ["Through its 6 Cl, Ca shares corners with 2 Ca (Ca–Cl–Ca 141°) and 4 Hg. Through its 4 Cl, Hg shares corners with 4 Ca. That count leaves out Cs.", "No moments survive from a start with parallel spins.", "The band gap is direct, at Γ."], "on_the_method": {"known_error": "On compounds with a large volume per atom in our tests, it missed measured formation enthalpies by 0.06 eV per atom and volumes by 1.7% on average. Its competing phases and elements may have used any of our builds. Put on one zero, their energies agreed within 0.13 meV per atom in nine of ten, but about one magnetic run in fifty ended in another state."}}, "run_times": {"relaxation_and_ground_state": ["The learned potential PET-MAD, first guess at the structure, which DFT may not use (16 atoms): 13 s on 4 vCPUs (Intel Xeon).", "r²SCAN+rVV10 single point, 2 runs (16 atoms): 14 s (84 k-points) and 18 s (3×3×3 k-mesh, spin-polarised) on 16 vCPUs (Intel Xeon).", "r²SCAN+rVV10 single point (16 atoms, 16 k-points): 7 s on 4 vCPUs (AMD EPYC).", "r²SCAN+rVV10 relaxation (16 atoms, 3×3×3 k-mesh, 6 steps): 9 s on 16 vCPUs (Intel Xeon).", "r²SCAN+rVV10 single point with band energies (16 atoms, 3×3×3 k-mesh, bands at 55 k-points): 15 s on 16 vCPUs (Intel Xeon).", "r²SCAN+rVV10 single point with band energies (16 atoms, 3×3×3 k-mesh, bands at 5 k-points): 20 s on 4 vCPUs (Intel Xeon).", "r²SCAN+rVV10+SOC single point with band energies (16 atoms, 16 k-points, bands at 11 k-points): 20 s on 16 vCPUs (Intel Xeon).", "Together these used 23 vCPU-minutes."]}}